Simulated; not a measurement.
{"formula": "AuSb4Te7", "space_group": "P-3m1", "property": "plasma frequency and Fermi velocity", "method": {"name": "r²SCAN+rVV10", "program": "The DFT code and BoltzTraP2 26.3.1", "known_error": "In our tests on 28 metals, its plasma frequencies missed the measured ones by 13% in the median and were mostly too high, most of all in the magnets Fe and FeSn, at 1.7 and 2.6 times the measured."}, "notes": ["BoltzTraP2 interpolated the bands from 1106 irreducible k-points. The sums over the Fermi surface are at 300 K, without spin–orbit coupling. The plasma frequency is Drude's, unscreened. All electrons are taken to have one mean free path λ, which isn't calculated. Correlations that make electrons heavier are left out."], "structure": {"cell": {"a": 4.256, "c": 23.695}, "sites": [["Au", "1a", 0, 0, 0], ["Sb", "2d", "1/3", "2/3", 0.1459], ["Sb", "2d", "1/3", "2/3", 0.416], ["Te", "1b", 0, 0, 0.5], ["Te", "2c", 0, 0, 0.2182], ["Te", "2d", "1/3", "2/3", 0.6563], ["Te", "2d", "1/3", "2/3", 0.935]], "relaxed_in": "r²SCAN+rVV10", "starting_structure": "a calculated one from the Alexandria database"}, "values": {"plasma_frequency_eV": 1.89, "rms_fermi_velocity_1e5_m_per_s": 3.88, "resistivity_times_mean_free_path_1e-16_ohm_m2": 58.4, "lowest_plasma_frequency_eV": 1.08, "highest_plasma_frequency_eV": 2.19, "resistivity_times_mean_free_path_along_best_axis_1e-16_ohm_m2": 45.2, "resistivity_times_mean_free_path_along_worst_axis_1e-16_ohm_m2": 139}, "ground_state": {"method": "r²SCAN+rVV10", "program": "dft", "energy_above_hull_meV_per_atom": 22, "magnetic_order": "none"}, "notes_on_the_results": {"notes": ["The plasma frequency is 2.19 eV in the ab plane and 1.08 along c, with a root mean square of 1.89. On their own k-mesh, these sums have 0.28 states per eV and atom at the Fermi level.", "The resistivity times λ is 45.2 × 10⁻¹⁶ Ω m² in the ab plane and 139 along c, with a harmonic mean of 58.4."]}, "run_times": {"this_property": ["r²SCAN+rVV10 single point with band energies, 9 runs (12 atoms, 162 k-points): from 10 s (bands at 32 k-points) to 58 s (bands at 1,106 k-points) on 16 vCPUs (AMD EPYC), summing to 5.5 min.", "BoltzTraP2, band interpolation and Boltzmann transport, 5 runs (12 atoms, 5 bands): from 2 s (76 irreducible k-points) to 9 s (1,106 irreducible k-points) on 4 vCPUs (AMD EPYC), summing to 19 s.", "Together these used 89 vCPU-minutes."]}}